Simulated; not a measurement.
{"formula": "ZrTi2Pd4As4", "space_group": "Pm", "property": "orbital make-up of the electronic states", "method": {"name": "r²SCAN, with Löwdin's projections of the states", "program": "our DFT code", "known_error": "In our tests on 61 crystals, our DFT code and VASP agreed within 0.05 eV on a centre and 1 point on a share nine times in ten, but another choice of orbitals often changes a share by 10 to 60% of itself, and typically moves a centre by 0.1 eV, or by 0.3 for an early metal's d and 0.7 for a metal's p."}, "notes": ["Our DFT code projects the states on free atoms' orbitals, made orthogonal by Löwdin's method, and our own script averages over energy, so counts and shares are approximate.", "A shell's centre is the mean energy of the middle 80% of its filled states, over all its element's atoms, and its marks are the means around their 10% and 90% points. Its count includes its share of the bonds, so a formally empty shell has one too.", "Energies are from the Fermi level, and states are counted down to −12 eV, or −17 for Zr 4d, Ti 3d, As 4s and As 4p. A shell may have gaps between its marks, so its centre is a mean and needn't be a level. Weight in a distant band can pull a mark far out, and the centre too.", "Densities of states are of both spins, and are converged to about 5%, except beside narrow peaks and in dips. Those at the Fermi level are averaged over about 0.1 eV, so beside a steep edge they take in its tail.", "The rest of the states lies in shells that aren't named, such as most elements' outer s, or in no orbital, as between the atoms. Most metals' empty p shells aren't projected on, so their neighbours' counts and shares take in part of that weight."], "structure": {"cell": {"a": 6.478, "b": 3.836, "c": 7.612, "beta": 91.13}, "sites": [["Zr", "1a", 0, 0, 0], ["Ti", "1a", 0.4991, 0, 0.1327], ["Ti", "1b", 0.9165, 0.5, 0.6228], ["Pd", "1a", 0.0909, 0, 0.3746], ["Pd", "1a", 0.6004, 0, 0.7427], ["Pd", "1b", 0.311, 0.5, 0.8737], ["Pd", "1b", 0.8177, 0.5, 0.253], ["As", "1a", 0.1937, 0, 0.684], ["As", "1a", 0.6808, 0, 0.432], ["As", "1b", 0.2402, 0.5, 0.1993], ["As", "1b", 0.7064, 0.5, 0.9357]], "relaxed_in": "r²SCAN", "starting_structure": "a calculated one from the Open Quantum Materials Database"}, "values": {"filled_shells": {"Zr 4d": {"electrons_per_atom": 3.1, "centre_eV": -2.99, "lower_mark_eV": -7.7, "upper_mark_eV": -0.7}, "Ti 3d": {"electrons_per_atom": 2.8, "centre_eV": -2.17, "lower_mark_eV": -5.8, "upper_mark_eV": -0.6}, "Pd 4d": {"electrons_per_atom": 9.2, "centre_eV": -3.74, "lower_mark_eV": -5.6, "upper_mark_eV": -1.7}, "As 4s": {"electrons_per_atom": 1.6, "centre_eV": -12.0, "lower_mark_eV": -12.8, "upper_mark_eV": -7.1}, "As 4p": {"electrons_per_atom": 3.7, "centre_eV": -4.09, "lower_mark_eV": -6.3, "upper_mark_eV": -1.1}}, "states_at_the_fermi_level_per_eV_per_atom": 0.15, "mean_states_per_eV_per_atom_in_ranges_from_the_fermi_level": {"−1.5 to 0 eV": 0.54, "−0.3 to 0 eV": 0.16, "0 to 0.3 eV": 0.39, "0 to 1.5 eV": 0.76}, "shares_at_the_fermi_level_percent": {"Ti 3d": 46, "Pd 4d": 18, "As 4p": 17, "Zr 4d": 14, "As 4s": 1, "the rest": 4}, "states_at_the_fermi_level_per_eV_per_atom_of_its_element": {"Zr 4d": 0.23, "Ti 3d": 0.39, "Pd 4d": 0.077, "As 4s": 0.003, "As 4p": 0.072}}, "ground_state": {"method": "r²SCAN", "program": "our DFT code", "energy_above_hull_meV_per_atom": 12, "magnetic_order": "none"}, "notes_on_the_results": {"notes": ["Within 1.5 eV of the Fermi level the density of states, per eV and atom and averaged over about 0.1 eV, is highest (1.09) at +1.20 eV. Within 1.5 eV of the Fermi level it is lowest (0.14) at −0.05 eV."]}, "run_times": {"this_property": ["Our DFT code, r²SCAN single point with density of states (11 atoms, 270 k-points, 1,530-point k-mesh for the density of states): 82 s on 16 vCPUs (AMD EPYC)."]}}